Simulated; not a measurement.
{"formula": "LaZn2GaAl", "space_group": "Imm2", "property": "surface energy and work function", "of": {"face": "(1 1 2)", "terminations": ["Zn, with LaZnAl at 0.63 Å beneath it as cut", "Ga, with LaZnAl at 0.58 Å beneath it as cut"]}, "method": {"name": "r²SCAN on a slab", "program": "dft", "known_error": "In our r²SCAN tests, work functions were 0.2 eV too low on average and up to 0.7 (37 faces of 16 crystals), and five elements' mean surface energies within 21% of measurement; compounds' are untested."}, "notes": ["The surface stress is rough: in our test on one face of a metal, it went from 0.8 to 1.9 N/m with the mesh and the thickness.", "The cut breaks 10.7 La–Zn (3.28 to 3.46 Å), 8.0 Zn–Al (2.56 to 3.01 Å), 5.4 La–Al (3.45 Å), 5.4 La–Ga (3.23 Å), 2.7 Ga–Al (2.61 Å), 2.7 Zn–Ga (2.61 Å) and 2.7 Zn–Zn (2.56 Å) bonds per nm², for the two new faces together.", "The slab's two sides differ, so its energy and stress are their means, and any pair of numbers is in the order of the terminations.", "The slab is bare and stoichiometric. A learned potential (PET-OMat) chose its cut and starting positions, from which r²SCAN relaxed it, with its middle held. A reconstruction may have been missed, and no other thickness was tried."], "structure": {"cell": {"a": 4.245, "b": 4.258, "c": 10.859}, "sites": [["La", "2a", 0, 0, 0], ["Zn", "2a", 0, 0, 0.3799], ["Zn", "2b", 0, 0.5, 0.7489], ["Ga", "2a", 0, 0, 0.6095], ["Al", "2b", 0, 0.5, 0.2498]], "relaxed_in": "r²SCAN", "starting_structure": "a calculated one from the Alexandria database", "slab": {"atoms": 30, "thickness_A": 15.8, "surface_cell": {"a": 6.01, "b": 6.21, "gamma": 90.1}}}, "values": {"mean_surface_energy_J_per_m2": 1.16, "work_function_eV": [3.64, 3.97], "mean_tensile_surface_stress_averaged_over_directions_N_per_m": 1.1, "outer_atoms_move_out_from_slab_middle_A": [{"Zn": -0.23}, {"Ga": -0.08}]}, "ground_state": {"method": "r²SCAN", "program": "dft", "energy_above_hull_meV_per_atom": 6, "magnetic_order": "none"}, "run_times": {"this_property": ["The learned potential PET-OMat, first guess at the structure, which DFT may not use (5 atoms): 8 s on 4 vCPUs (AMD EPYC).", "The learned potential PET-OMat, screening and relaxations of candidate slabs, 3 runs (at most 112 atoms): from 40 s (1 face) to 2.2 min (12 faces) on 16 vCPUs (AMD EPYC), summing to 3.8 min.", "r²SCAN relaxation in a fixed cell, 5 runs (cell with vacuum): from 32 s (15 atoms, 81 k-points, 5 steps) to 2.9 min (40 atoms, 36 k-points, 5 steps) on 16 vCPUs (Intel Xeon), summing to 7.0 min.", "r²SCAN single point, 8 runs: from 28 s (5 atoms, 2,873 k-points) to 2.2 min (30 atoms, 81 k-points, cell with vacuum) on 16 vCPUs (Intel Xeon), summing to 9.2 min.", "r²SCAN single point, 2 runs (5 atoms): 2.1 min (2,028 k-points) and 2.5 min (2,025 k-points) on 4 vCPUs (Intel Xeon).", "Together these used 5.7 vCPU-hours.", "These runs were for 5 cuts of its faces together."]}}